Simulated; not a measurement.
{"formula": "AgNb14O36", "space_group": "Immm", "property": "electric field gradients and quadrupole couplings", "method": {"name": "r²SCAN", "program": "dft", "known_error": "In our tests on 74 crystals, none a known magnet or with a U, 83 quadrupole couplings lay typically 10% from the measured ones, but small ones can be far off, and in four salts with nearly degenerate d orbitals Fe's Mössbauer splittings were mostly 1.6 to 3 times too large."}, "notes": ["The gradients are for atoms at rest. Vzz is the tensor's principal value of largest size. A coupling is the size of eQVzz/h, for the isotope's tabulated quadrupole moment Q (Stone, IAEA, INDC(NDS)-0833, 2021). A site's number counts its element's sites in the structure's order.", "The gradients are those of the magnetic state, whose order, uneven filling of the orbitals or slight distortion can give a site a gradient or an asymmetry that the structure's symmetry forbids. Where it makes a site's atoms differ, the largest is given. An NQR line leaves out the hyperfine field of that order, which would split it.", "The remaining notes are on the crystal's structure and ground state.", "Without a U, r²SCAN can turn an insulating oxide or halide with moments into a metal.", "r²SCAN can give a metal moments that are too large, or that the real one lacks, and can choose the wrong order."], "caution": "Some of these results are doubtful; see the notes after them.", "structure": {"cell": {"a": 3.796, "b": 14.542, "c": 26.085}, "sites": [["Ag", "2a", 0, 0, 0], ["Nb", "4h", 0, 0.1828, 0.5], ["Nb", "4i", 0, 0, 0.1894], ["Nb", "4i", 0, 0, 0.3965], ["Nb", "8l", 0, 0.1913, 0.2933], ["Nb", "8l", 0, 0.3766, 0.3969], ["O", "4g", 0, 0.2967, 0], ["O", "4j", 0.5, 0, 0.0561], ["O", "4j", 0.5, 0, 0.164], ["O", "4j", 0.5, 0, 0.387], ["O", "8l", 0, 0.0933, 0.1167], ["O", "8l", 0, 0.0963, 0.232], ["O", "8l", 0, 0.0983, 0.4454], ["O", "8l", 0, 0.0993, 0.3382], ["O", "8l", 0, 0.2912, 0.2253], ["O", "8l", 0, 0.2928, 0.3405], ["O", "8l", 0, 0.299, 0.4487]], "relaxed_in": "r²SCAN", "starting_structure": "a calculated one from the Materials Project"}, "values": {"sites": {"Ag": {"Vzz_1e21_V_per_m2": 4.52, "asymmetry": 0.3}, "Nb1": {"Vzz_1e21_V_per_m2": -12.4, "asymmetry": 0.03, "Vzz_axis": "along a (towards a neighbouring O)", "isotope": "93Nb", "quadrupole_coupling_size_MHz": 96.0, "highest_NQR_line_MHz": 16.0}, "Nb2": {"Vzz_1e21_V_per_m2": -3.1, "asymmetry": 0.17, "Vzz_axis": "along b", "isotope": "93Nb", "quadrupole_coupling_size_MHz": 24.0, "highest_NQR_line_MHz": 3.99}, "Nb3": {"Vzz_1e21_V_per_m2": -12.4, "asymmetry": 0.28, "Vzz_axis": "along a (towards a neighbouring O)", "isotope": "93Nb", "quadrupole_coupling_size_MHz": 95.9, "highest_NQR_line_MHz": 15.9}, "Nb4": {"Vzz_1e21_V_per_m2": 2.52, "asymmetry": 0.2, "Vzz_axis": "at 57° to its shortest bond (to O)", "isotope": "93Nb", "quadrupole_coupling_size_MHz": 19.5, "highest_NQR_line_MHz": 3.24}, "Nb5": {"Vzz_1e21_V_per_m2": 3.49, "asymmetry": 0.68, "Vzz_axis": "at 24° to its shortest bond (to O)", "isotope": "93Nb", "quadrupole_coupling_size_MHz": 27.0, "highest_NQR_line_MHz": 4.33}, "O1": {"Vzz_1e21_V_per_m2": 1.81, "asymmetry": 0.95, "isotope": "17O", "quadrupole_coupling_size_MHz": 1.12, "highest_NQR_line_MHz": 0.298}, "O2": {"Vzz_1e21_V_per_m2": -4.73, "asymmetry": 0.68, "isotope": "17O", "quadrupole_coupling_size_MHz": 2.93, "highest_NQR_line_MHz": 0.816}, "O3": {"Vzz_1e21_V_per_m2": 3.03, "asymmetry": 0.08, "isotope": "17O", "quadrupole_coupling_size_MHz": 1.87, "highest_NQR_line_MHz": 0.562}, "O4": {"Vzz_1e21_V_per_m2": 1.06, "asymmetry": 0.91, "isotope": "17O", "quadrupole_coupling_size_MHz": 0.656, "highest_NQR_line_MHz": 0.176}, "O5": {"Vzz_1e21_V_per_m2": 3.12, "asymmetry": 0.81, "isotope": "17O", "quadrupole_coupling_size_MHz": 1.93, "highest_NQR_line_MHz": 0.528}, "O6": {"Vzz_1e21_V_per_m2": -2.68, "asymmetry": 0.19, "isotope": "17O", "quadrupole_coupling_size_MHz": 1.66, "highest_NQR_line_MHz": 0.494}, "O7": {"Vzz_1e21_V_per_m2": -1.99, "asymmetry": 0.73, "isotope": "17O", "quadrupole_coupling_size_MHz": 1.23, "highest_NQR_line_MHz": 0.341}, "O8": {"Vzz_1e21_V_per_m2": -0.62, "asymmetry": 0.89, "isotope": "17O", "quadrupole_coupling_size_MHz": 0.386, "highest_NQR_line_MHz": 0.104}, "O9": {"Vzz_1e21_V_per_m2": 3.33, "asymmetry": 0.37, "isotope": "17O", "quadrupole_coupling_size_MHz": 2.06, "highest_NQR_line_MHz": 0.603}, "O10": {"Vzz_1e21_V_per_m2": 2.27, "asymmetry": 0.92, "isotope": "17O", "quadrupole_coupling_size_MHz": 1.4, "highest_NQR_line_MHz": 0.377}, "O11": {"Vzz_1e21_V_per_m2": -0.71, "asymmetry": 0.61, "isotope": "17O", "quadrupole_coupling_size_MHz": 0.44, "highest_NQR_line_MHz": 0.124}}}, "ground_state": {"method": "r²SCAN", "program": "dft", "energy_above_hull_meV_per_atom": 19, "magnetic_order": "ferromagnetic", "kind_of_order_is_decided_in_this_method": false}, "notes_on_the_results": {"notes": ["By Löwdin's projections, Nb1's d orbitals hold 2.96 electrons, and dxy + dx²−y² − (dxz + dyz)/2 − dz² is −0.09, with z along the axis of Vzz; Nb3's d orbitals hold 2.93 electrons, and dxy + dx²−y² − (dxz + dyz)/2 − dz² is −0.12, with z along the axis of Vzz; Nb5's d orbitals hold 3.05 electrons, and dxy + dx²−y² − (dxz + dyz)/2 − dz² is −0.11, with z along the axis of Vzz. These counts move charge from anions to cations, so they compare only between sites with like neighbours, and to about 0.03 electron. A positive imbalance makes Vzz more positive, but uneven p orbitals, which aren't counted, often outweigh it.", "At Ag, O1, O2, O3, O4, O5, O6, O7, O8, O9, O10 and O11, a coarser mesh of k-points may change the gradient by up to a quarter, or by 0.04 × 10²¹ V/m² where it is small.", "Where the asymmetry is near 1, Vzz's sign and axis say little.", "The remaining notes are on the crystal's structure and ground state.", "The magnetic order is undecided, since the lowest states are too close to rank with confidence.", "The gap depends on the order: in r²SCAN and on the same k-points, another state, with opposed spins and no net moment, has a gap of 0.38 eV.", "The ground state's Fermi level lies about 0.6 eV below a gap of about 1.7 eV, with 1 hole between them for every 51 atoms."]}, "run_times": {"this_property": ["r²SCAN single point with electric field gradients, 2 runs (51 atoms, spin-polarised): 2.6 min (96 k-points) and 6.6 min (160 k-points) on 16 vCPUs (AMD EPYC).", "r²SCAN single point (51 atoms, 240 k-points, spin-polarised): 3.1 min on 16 vCPUs (AMD EPYC).", "Together these used 3.3 vCPU-hours."]}}